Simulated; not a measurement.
{"formula": "HgO", "space_group": "I4/mmm", "property": "electric field gradients and quadrupole couplings", "method": {"name": "r²SCAN", "program": "dft", "known_error": "These runs use's own PAW data, which differ from the ground state's."}, "notes": ["The gradients are for atoms at rest. Vzz is the tensor's principal value of largest size. A coupling is the size of eQVzz/h, for the isotope's tabulated quadrupole moment Q (Stone, IAEA, INDC(NDS)-0833, 2021).", "Spin–orbit coupling is left out, which can move the gradients at and beside Hg. In our tests it moved some heavy elements' by next to nothing, and Bi's in Bi₂Se₃ by over half.", "We haven't compared a gradient at Hg with measurement, so the known error doesn't cover it."], "caution": "Some of these results are doubtful; see the notes after them.", "structure": {"cell": {"a": 3.392, "c": 4.985}, "sites": [["Hg", "2a", 0, 0, 0], ["O", "2b", 0, 0, 0.5]], "relaxed_in": "r²SCAN", "starting_structure": "a calculated one from the Open Quantum Materials Database"}, "values": {"sites": {"Hg": {"Vzz_1e21_V_per_m2": 6.1, "asymmetry": 0.0, "Vzz_axis": "along c (towards a neighbouring O)", "isotope": "201Hg", "quadrupole_coupling_size_MHz": 57.1, "highest_NQR_line_MHz": 28.5}, "O": {"Vzz_1e21_V_per_m2": -2.61, "asymmetry": 0.0, "isotope": "17O", "quadrupole_coupling_size_MHz": 1.62, "highest_NQR_line_MHz": 0.486}}}, "ground_state": {"method": "r²SCAN", "program": "dft", "energy_above_hull_meV_per_atom": 163, "magnetic_order": "none"}, "notes_on_the_results": {"notes": ["At O, a coarser mesh of k-points may change the gradient by up to a quarter, or by 0.04 × 10²¹ V/m² where it is small.", "The remaining notes are on the crystal's structure and ground state.", "The crystal lies 163 meV per atom above another structure of this formula, a measured one (COD 9012530) in space group Pnma."]}, "run_times": {"this_property": ["r²SCAN single point with electric field gradients (2 atoms, 33×33×33 k-mesh): 86 s on 4 vCPUs (Intel Xeon).", "r²SCAN single point with electric field gradients on a coarser k-mesh as a check (2 atoms, 24×24×24 k-mesh): 21 s on 4 vCPUs (Intel Xeon).", "Together these used 7.1 vCPU-minutes."]}}